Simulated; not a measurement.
{"formula": "NiHf2S4", "space_group": "Fd-3m", "property": "relaxed structure and formation energy", "method": {"name": "r²SCAN", "program": "dft", "known_error": "On compounds other than oxides and halides in our tests, it missed measured formation enthalpies by 0.06 eV per atom and volumes by 1.6% on average. Its competing phases and elements may have used any of our builds. Put on one zero, their energies agreed within 0.13 meV per atom in nine of ten, but about one magnetic run in fifty ended in another state."}, "notes": ["A learned potential took the relaxation's first steps, and DFT finished it. No distortion of lower symmetry was looked for, except any that an order of spins or orbitals brings, so the crystal may be unstable against one.", "The values with spin–orbit coupling rest on a further run, with no atom moved. All the others leave it out.", "The hull is built from a list of measured and predicted phases of these elements, in the same method. Most of those were relaxed by a learned potential and then loosely by DFT, which in a few left the potential's cell as it was.", "In our tests the cohesive energies of 22 transition metals missed by 0.4 eV per atom on average, and a compound carries its elements' errors in proportion."], "caution": "Some of these results are doubtful; see the notes after them.", "structure": {"origin_choice": 2, "cell": {"a": 10.208}, "sites": [["Ni", "8a", 0.125, 0.125, 0.125], ["Hf", "16d", 0.5, 0.5, 0.5], ["S", "32e", 0.2498, 0.2498, 0.2498]], "relaxed_in": "r²SCAN", "before_relaxation": {"source": "a calculated one from the Alexandria database", "space_group": "Fd-3m", "origin_choice": 2, "cell": {"a": 10.246}, "sites": [["Ni", "8a", 0.125, 0.125, 0.125], ["Hf", "16d", 0.5, 0.5, 0.5], ["S", "32e", 0.2499, 0.2499, 0.2499]]}}, "values": {"formation_energy_eV_per_atom": -1.474, "energy_above_hull_meV_per_atom": 72, "cohesive_energy_eV_per_atom": 5.64, "band_gap_eV": 0.0, "states_at_fermi_level_per_eV_per_atom": 0.21, "unenhanced_sommerfeld_coefficient_mJ_per_K2_per_mol_of_atoms": 0.48, "density_g_per_cm3": 6.79, "volume_Å3_per_atom": 18.99, "magnetic_order": "none", "formation_energy_with_spin_orbit_eV_per_atom": -1.472, "band_gap_with_spin_orbit_eV": 0.0, "states_at_fermi_level_with_spin_orbit_per_eV_per_atom": 0.2, "dimensions_of_bonding": 3, "is_polar": false, "nearest_neighbours_Å": {"Ni–S": 2.21, "Hf–S": 2.55}, "neighbours": {"Ni": "4 S at 2.21 Å [NiS₄ tetrahedron]", "Hf": "6 S at 2.55 Å [HfS₆ octahedron]", "S": "1 Ni at 2.21 Å and 3 Hf at 2.55 Å"}, "shortest_distances_of_other_pairs_Å": {"Hf–Hf": 3.61}, "lowest_mixture_of_other_formulas": [{"formula": "HfS2", "space_group": "P-3m1", "share_of_atoms": 0.857, "formation_energy_eV_per_atom": -1.804, "structure_is_from": "the Materials Project"}, {"formula": "Ni", "share_of_atoms": 0.143}], "energy_above_that_mixture_meV_per_atom": 72}, "notes_on_the_results": {"notes": ["The states at the Fermi level are averaged over about 0.1 eV. Its bands overlap so little that this average may be what gives it most of them, so they and the Sommerfeld coefficient are only rough.", "Through its 4 S, Ni shares corners with 12 Hf. Through its 6 S, Hf shares edges with 6 Hf, and corners with 6 Ni.", "The formation energy is relative to ferromagnetic fcc Ni, hcp Hf and orthorhombic S₈.", "Another structure of this formula, one built by analogy with a form of NiZr₂S₄, in space group Cm, lies 59 meV per atom below the crystal. That structure has a formation energy of −1.533 eV per atom and 19.0 Å³ per atom, and is listed with 7 atoms in its primitive cell. On its own mesh of k-points, that structure's gap is 0.3 eV in r²SCAN (a full calculation, which looks between those k-points, may find it up to 1 eV narrower, or closed).", "No lower state came from starting with parallel or opposed spins.", "It has no gap, as the valence and conduction bands overlap, by at least 0.07 eV.", "With spin–orbit coupling it has no gap, as the valence and conduction bands overlap by at least 0.02 eV. Without it there is none, as they overlap by at least 0.07 eV. The two overlaps come from different k-points, so a change in them needn't all be the coupling's."]}, "run_times": {"relaxation_and_ground_state": ["The learned potential PET-OMat, first guess at the structure, which DFT may not use (14 atoms): 10 s on 4 vCPUs (AMD EPYC).", "r²SCAN single point, 8 runs (14 atoms): from 8 s to 37 s (both of those: 5×5×5 k-mesh, spin-polarised, light settings) on 4 vCPUs, summing to 2.8 min.", "r²SCAN single point, 2 runs (28 atoms, 64 k-points, spin-polarised, light settings): 8 to 42 s each on 16 vCPUs.", "r²SCAN relaxation (14 atoms, 6×6×6 k-mesh, 5 steps): 10 s on 16 vCPUs (Intel Xeon).", "r²SCAN single point with band energies, 2 runs (14 atoms, 6×6×6 k-mesh): 13 s (bands at 47 k-points) and 13 s (bands at 111 k-points) on 16 vCPUs (Intel Xeon).", "r²SCAN single point with band energies (14 atoms, 6×6×6 k-mesh, bands at 20 k-points): 20 s on 4 vCPUs (Intel Xeon).", "r²SCAN single point with density of states (14 atoms, 4×4×4 k-mesh, 8×8×8 k-mesh for the density of states): 25 s on 4 vCPUs (Intel Xeon).", "r²SCAN+SOC single point with density of states (14 atoms, 4×4×4 k-mesh, 8×8×8 k-mesh for the density of states): 36 s on 16 vCPUs (AMD EPYC).", "r²SCAN+SOC single point with band energies (14 atoms, 4×4×4 k-mesh, bands at 10 k-points): 6 s on 16 vCPUs (AMD EPYC).", "Together these used 49 vCPU-minutes."]}}